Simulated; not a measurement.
{"formula": "CeCrOSe2", "space_group": "C2/m", "property": "Bader charges", "method": {"name": "r²SCAN, with Bader's analysis of the density", "program": "our DFT code", "known_error": "In our tests on over 100 crystals, our DFT code's and VASP's mean charges of an element differed by 0.01 e in the median, and by about 0.3 e at most, in perchlorates, where our DFT code's match a calculation with all the electrons."}, "notes": ["Sites are numbered by element in the order of the structure's list, and are given only where an element's atoms differ by 0.05 e or more.", "A Bader charge is not an oxidation state: in a salt it's usually smaller, and in an alloy it also counts how the atoms share the space.", "Our own script averages the atoms' charges, and gives any maximum of the density on a bond between two like atoms of a non-metal or metalloid to those atoms.", "Electrons between the atoms, as in an electride, count as an atom's unless the density has a maximum there.", "The remaining notes are on the crystal's structure and ground state.", "r²SCAN leaves the 4f electron of trivalent Ce at the Fermi level, which can make an insulator a metal. A partly filled 4f shell has several states in r²SCAN, and a calculation can end in one that is up to 0.1 eV per atom above the lowest.", "Without a U, r²SCAN can turn an insulating sulfide or selenide with moments into a metal, as r²SCAN did GaV₄S₈ in our tests, though most such metals had no gap in HSE06 either.", "r²SCAN can give a metal moments that are too large, or that the real one lacks, and can choose the wrong order."], "values": {"mean_charges_e": {"Ce": 2.0, "Cr": 1.33, "O": -1.31, "Se": -1.01}, "charges_of_unlike_sites_e": {"Cr1": 1.23, "Cr2": 1.44}, "mean_basin_volumes_Å3": {"Ce": 18.4, "Cr": 10.4, "O": 12.2, "Se": 26.3}}, "structure": {"cell": {"a": 11.69, "b": 3.865, "c": 8.287, "beta": 90.46}, "sites": [["Ce", "4i", 0.2274, 0, 0.306], ["Cr", "2a", 0, 0, 0], ["Cr", "2d", 0, 0.5, 0.5], ["O", "4i", 0.3338, 0, 0.5574], ["Se", "4i", 0.0467, 0, 0.6989], ["Se", "4i", 0.3598, 0, 0.9695]], "relaxed_in": "r²SCAN", "starting_structure": "a calculated one from the Materials Project"}, "ground_state": {"method": "r²SCAN", "program": "our DFT code", "energy_above_hull_meV_per_atom": 0, "magnetic_order": "ferromagnetic"}, "run_times": {"this_property": ["Our DFT code, r²SCAN single point with Bader charges (10 atoms, 432 k-points, spin-polarised): 4.6 min on 16 vCPUs (Intel Xeon)."]}}